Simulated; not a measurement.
{"formula": "Mg3PtO2(BO3)2", "space_group": "C2/m", "property": "lattice thermal conductivity", "of": {"temperature_K": 600}, "method": {"name": "the phonons' Boltzmann equation with three-phonon, four-phonon and isotope scattering, and wave-like tunnelling between branches, on forces from r²SCAN", "program": "The DFT code, phono3py 4.13 and FourPhonon 1.3, with our own scripts for the force constants", "known_error": "In our test of r²SCAN near 300 K on 44 crystals that are bonded in three dimensions, it lay typically 13% above single crystals' measured values and 50% above polycrystals', and one in ten was off by a factor of 2."}, "notes": ["The conductivity is a mean over directions, for the perfect lattice as it is at 0 K, whether or not that survives to this temperature.", "The force constants were fitted to the forces in 100 randomly displaced supercells, with Born charges found by perturbation theory with r²SCAN.", "The strongest bonds set the cubic forces' share, which says little of a loosely held atom.", "The carriers' medians are weighted by the heat that each mode carries, and that of the free path needn't be the product of the other two. These medians follow whichever modes still carry the heat, so more scattering can raise them.", "The carriers' speed along a direction is only its part that way, and the figures that name no direction are of the mean.", "Branches are counted from the lowest at each wavevector.", "The phonons' mesh has 546 wavevectors, and a listed mode's share of the heat is that of all its equivalent wavevectors together. The modes nearest Γ also stand for the longer waves that the mesh misses, so their shares, and those of the lowest frequencies, depend on the mesh.", "Tunnelling between branches is in the conductivity, and is left out of the shares of the heat and of the medians.", "The crystal is taken as perfectly ordered, and any mixing of its elements on one kind of site, as in a solid solution, would usually lower the conductivity, and greatly if their masses differ widely.", "An element's sites are numbered in the order in which the structure lists them.", "Wavevectors q are in the reciprocal axes of the conventional cell.", "The values leave out spin–orbit coupling.", "The remaining notes are on the crystal's structure and ground state.", "In our tests on compounds of Rh, Ir, Pd, Pt or Au with oxygen or a halogen, the gap in r²SCAN was typically 30 to 50% narrower than HSE06's, which may itself be too wide."], "structure": {"cell": {"a": 16.818, "b": 3.118, "c": 5.214, "beta": 90.37}, "sites": [["Mg", "2a", 0, 0, 0], ["Mg", "4i", 0.185, 0, 0.3338], ["Pt", "2d", 0, 0.5, 0.5], ["B", "4i", 0.3503, 0, 0.1572], ["O", "4i", 0.0589, 0, 0.342], ["O", "4i", 0.3088, 0, 0.38], ["O", "4i", 0.3223, 0, 0.9164], ["O", "4i", 0.4363, 0, 0.1704]], "relaxed_in": "r²SCAN", "starting_structure": "a calculated one from the Open Quantum Materials Database"}, "values": {"conductivity_W_per_m_K": 11, "conductivity_by_axis_W_per_m_K": {"a": 4.9, "b": 18, "c": 9.3}, "isotopically_pure_conductivity_W_per_m_K": 11, "conductivity_in_100_nm_grains_W_per_m_K": 7.9, "conductivity_by_axis_within_one_100_nm_grain_W_per_m_K": {"a": 2.9, "b": 14, "c": 6.8}, "frequency_below_which_heat_is_carried_in_100_nm_grains_cm-1": {"50%": 134, "90%": 298}, "percent_of_heat_by_the_lowest_three_branches_in_100_nm_grains": 60, "lattice_thermal_diffusivity_mm2_per_s": 2.9, "isochoric_heat_capacity_MJ_per_m3_K": 3.66, "heat_carriers": {"median_free_path_nm": 23, "median_speed_km_per_s": 3.7, "median_lifetime_ps": 6.4, "percent_of_heat_capacity_that_carries_half_the_heat": 1.7}, "heat_carriers_along_the_best_direction": {"median_speed_km_per_s": 3.1, "median_lifetime_ps": 5.6, "percent_of_heat_capacity_that_carries_half_the_heat": 1.8}, "heat_carriers_along_the_worst_direction": {"median_speed_km_per_s": 2.7, "median_lifetime_ps": 13, "percent_of_heat_capacity_that_carries_half_the_heat": 0.12}, "frequency_below_which_heat_is_carried_cm-1": {"50%": 115, "90%": 258}, "percent_of_heat_by_frequency_cm-1": {"0 to 50": 16, "50 to 100": 28, "100 to 150": 20, "150 to 200": 17, "200 to 250": 9, "250 to 300": 4, "300 to 350": 2, "over 350": 5}, "percent_of_heat_by_branch": {"1": 23, "2": 24, "3": 22, "4": 9, "5": 4, "6": 3, "7 to 42": 16}, "modes_that_carry_the_most_heat": [{"branch": 1, "at": "q = (1/3, 0, 0)", "equivalent_wavevectors": 2, "frequency_cm-1": 20, "speed_km_per_s": 2.9, "lifetime_ps": 170, "percent_of_heat": 2.3}, {"branch": 2, "at": "q = (1/3, 0, 0)", "equivalent_wavevectors": 2, "frequency_cm-1": 29, "speed_km_per_s": 4.4, "lifetime_ps": 71, "percent_of_heat": 2.1}, {"branch": 2, "at": "q = (0, 0, 1/7)", "equivalent_wavevectors": 2, "frequency_cm-1": 42, "speed_km_per_s": 4.6, "lifetime_ps": 37, "percent_of_heat": 1.9}, {"branch": 1, "at": "q = (0, 1/13, 1/7)", "equivalent_wavevectors": 4, "frequency_cm-1": 48, "speed_km_per_s": 3.9, "lifetime_ps": 33, "percent_of_heat": 1.9}, {"branch": 3, "at": "q = (1/3, 1/13, 0)", "equivalent_wavevectors": 4, "frequency_cm-1": 67, "speed_km_per_s": 5.9, "lifetime_ps": 15, "percent_of_heat": 1.7}, {"branch": 3, "at": "q = (0, 1/13, 0)", "equivalent_wavevectors": 2, "frequency_cm-1": 60, "speed_km_per_s": 7.0, "lifetime_ps": 15, "percent_of_heat": 1.6}, {"branch": 1, "at": "q = (1/3, 1/13, 0)", "equivalent_wavevectors": 4, "frequency_cm-1": 39, "speed_km_per_s": 4.0, "lifetime_ps": 27, "percent_of_heat": 1.5}, {"branch": 2, "at": "q = (0, 1/13, 1/7)", "equivalent_wavevectors": 4, "frequency_cm-1": 55, "speed_km_per_s": 4.3, "lifetime_ps": 21, "percent_of_heat": 1.5}], "heat_capacity_weighted_anharmonic_linewidth_percent_of_frequency": 2.1, "cubic_forces_at_classical_thermal_displacements_percent_of_harmonic": 18, "four_phonon_percent_of_heat_carrying_phonons_scattering": 10, "tunnelling_percent_of_conductivity": 5}, "ground_state": {"method": "r²SCAN", "program": "dft", "energy_above_hull_meV_per_atom": 0, "magnetic_order": "none"}, "notes_on_the_results": {"notes": ["The conductivity would be 13% higher without four-phonon scattering, and 1% lower in the relaxation-time approximation.", "Our own correction for the longest sound waves, which phono3py's mesh samples poorly, gives 10% of the conductivity.", "The grains' walls are taken to scatter every phonon. The conductivity in grains includes 0.52 W/(m K) of tunnelling, which was calculated again with the walls' scattering added to the modes' widths. The values by axis within one grain include tunnelling.", "Tunnelling isn't calculated again for the mean values without four-phonon scattering and with one isotope of each element, but is held at 0.52 W/(m K).", "By the fitted force constants, the lowest optical mode at Γ is 95 cm⁻¹, moving the atoms mostly along b, with 42% of its kinetic energy on O (19% on O3 and 17% on O2), 32% on Mg (29% on Mg2) and 22% on Pt; and the lowest mode of the waves that double the cell, at the zone-boundary point q = (1, 0, 0), is 45 cm⁻¹, moving the atoms mostly along b, with 66% of its kinetic energy on Pt, 22% on O (12% on O4) and 10% on Mg. A mode can be low because its atoms are heavy, so these shares needn't show which atom is held most loosely.", "A separate calculation of its harmonic spectrum, by frozen waves, found no imaginary mode at its own wavevectors."]}, "run_times": {"this_property": ["Drawing of randomly displaced supercells: 2 s on 4 vCPUs (AMD EPYC).", "r²SCAN single point, 44 runs: from 7 s (70 atoms, 2×2×2 k-mesh) to 13 s (70 atoms, 12 k-points) on 16 vCPUs, summing to 6.7 min.", "r²SCAN single point, 60 runs: from 7 s (42 atoms, 2×2×2 k-mesh) to 25 s (56 atoms, 2×2×2 k-mesh) on 4 vCPUs (AMD EPYC), summing to 16 min.", "r²SCAN DFPT permittivity and Born charges with their ground state (14 atoms, 135 k-points, further k-points of its own for the field's response): 16 s on 16 vCPUs (AMD EPYC).", "phono3py and FourPhonon, phonon Boltzmann transport with three-phonon scattering and randomly sampled four-phonon processes, after a fit of force constants to given forces (14 atoms, 546 three-phonon q-points): 7.2 min on 16 vCPUs (AMD EPYC).", "Together these used 4.9 vCPU-hours."]}}